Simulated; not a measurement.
{"formula": "SnSb2O3Br2", "space_group": "P2_1/m", "property": "Bader charges", "method": {"name": "r²SCAN+rVV10, with Bader's analysis of the density", "program": "our DFT code", "known_error": "In our tests on over 100 crystals, our DFT code's and VASP's mean charges of an element differed by 0.01 e in the median, and by about 0.3 e at most, in perchlorates, where our DFT code's match a calculation with all the electrons."}, "notes": ["Sites are numbered by element in the order of the structure's list, and are given only where an element's atoms differ by 0.05 e or more.", "A Bader charge is not an oxidation state: in a salt it's usually smaller, and in an alloy it also counts how the atoms share the space.", "Our own script averages the atoms' charges, and gives any maximum of the density on a bond between two like atoms of a non-metal or metalloid to those atoms.", "The values leave out spin–orbit coupling.", "The remaining notes are on the crystal's structure and ground state.", "The gap in r²SCAN+rVV10 is typically 20 to 30% too narrow, by our tests."], "structure": {"cell": {"a": 6.336, "b": 7.781, "c": 8.226, "beta": 108.36}, "sites": [["Sn", "2e", 0.0937, 0.25, 0.0656], ["Sb", "4f", 0.3842, 0.0278, 0.7954], ["O", "2e", 0.532, 0.25, 0.8209], ["O", "4f", 0.3244, 0.0615, 0.0257], ["Br", "2e", 0.3626, 0.25, 0.4035], ["Br", "2e", 0.9736, 0.25, 0.6861]], "relaxed_in": "r²SCAN+rVV10", "starting_structure": "a calculated one from the Open Quantum Materials Database"}, "values": {"mean_charges_e": {"Sn": 1.33, "Sb": 1.89, "O": -1.29, "Br": -0.62}, "charges_of_unlike_sites_e": {"O1": -1.25, "O2": -1.31}, "mean_basin_volumes_Å3": {"Sn": 25.5, "Sb": 23.5, "O": 14.3, "Br": 38.5}}, "ground_state": {"method": "r²SCAN+rVV10", "program": "our DFT code", "energy_above_hull_meV_per_atom": 77, "magnetic_order": "none"}, "notes_on_the_results": {"notes": ["The remaining notes are on the crystal's structure and ground state.", "The crystal's relaxation began in space group P-1 with 16 atoms in the primitive cell, and ended within 0.03 Å of the higher symmetry of space group P2_1/m."]}, "run_times": {"this_property": ["Our DFT code, r²SCAN+rVV10 single point with Bader charges (16 atoms, 120 k-points): 12 s on 16 vCPUs (AMD EPYC)."]}}